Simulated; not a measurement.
{"material": "amorphous B₅₇Si₄₃ at 2.421 g/cm³", "nominal_atomic_percent": {"B": 57.0, "Si": 43.0}, "how_its_cells_were_made": "Learned potentials (NEPs) cooled 6 melts of about 100 atoms (starting temperature 2300 to 2600 K) at 5.1 to 5.8 K/ps, at the stated density. Of several coolings of each, the amorphous one of lowest energy was annealed by the learned potential PET-MAD. The amorphous ones were 6 from NEP89. VASP, in r²SCAN+rVV10 without spin, then relaxed each glass's atoms at 0 K. Springs hindered gas molecules from forming while it was hot. The density is an input. So fast a quench leaves far more dangling bonds than a real film has, and the composition may really crystallise or unmix.", "cell": "Number 6 of 6. One cell's values scatter about the glass's.", "atoms_in_the_cell": {"B": 58, "Si": 44}, "structure": {"method": "A learned potential's quench, last relaxed in r²SCAN+rVV10 by our DFT code.", "cubic_cell_side_angstrom": 10.851, "positions_angstrom": {"B": [[7.37, 0.71, 1.86], [3.73, 8.81, 7.61], [7.75, 9.99, 7.66], [7.36, 10.22, 4.48], [2.05, 4.84, 10.18], [1.45, 5.39, 3.69], [4.89, 10.29, 2.84], [4.57, 3.88, 9.07], [8.72, 9.81, 9.03], [3.72, 4.24, 7.56], [8.12, 6.26, 3.49], [10.11, 4.21, 5.47], [9.54, 5.7, 6.0], [8.42, 4.79, 4.91], [2.48, 1.73, 8.36], [0.35, 5.94, 2.29], [0.43, 5.71, 5.28], [9.22, 5.94, 2.16], [7.79, 10.05, 2.74], [4.58, 7.94, 10.77], [4.53, 10.26, 6.83], [5.49, 0.88, 1.94], [8.11, 9.58, 5.97], [2.78, 7.92, 10.7], [5.17, 6.91, 1.33], [7.94, 0.81, 3.55], [9.59, 0.19, 9.78], [6.93, 1.69, 6.22], [0.13, 1.31, 5.55], [2.46, 3.11, 7.23], [1.99, 4.64, 8.14], [3.71, 4.2, 10.59], [8.21, 0.41, 6.53], [6.56, 1.86, 2.97], [1.06, 3.01, 8.3], [9.92, 3.58, 3.75], [1.54, 2.02, 9.73], [6.33, 9.25, 3.27], [8.47, 4.56, 3.02], [0.63, 4.09, 2.83], [2.27, 3.22, 0.05], [3.41, 5.23, 9.04], [6.59, 1.09, 4.63], [8.9, 0.53, 8.24], [9.92, 7.26, 3.03], [3.64, 7.82, 1.31], [0.6, 6.97, 3.86], [8.39, 6.6, 5.19], [6.3, 10.15, 1.72], [9.82, 0.79, 6.63], [5.03, 1.15, 3.62], [0.67, 4.09, 4.56], [3.52, 2.36, 9.87], [10.08, 7.12, 4.95], [9.94, 4.35, 2.11], [7.23, 0.97, 7.83], [0.8, 3.53, 10.02], [3.96, 2.57, 8.1]], "Si": [[1.32, 6.4, 0.43], [6.68, 7.43, 10.65], [2.58, 10.7, 7.45], [5.32, 10.31, 4.86], [0.72, 0.22, 10.22], [3.12, 9.33, 2.53], [9.97, 8.76, 6.1], [10.38, 2.82, 6.98], [4.82, 4.75, 5.85], [3.98, 7.25, 8.96], [5.41, 9.8, 10.72], [3.52, 4.73, 3.61], [6.79, 3.71, 2.15], [10.22, 6.87, 9.95], [8.5, 3.33, 8.33], [8.43, 5.98, 0.34], [1.96, 2.73, 1.99], [7.62, 3.84, 10.64], [1.96, 9.01, 9.2], [5.91, 10.2, 8.43], [0.88, 10.3, 5.85], [6.43, 4.5, 8.68], [8.81, 8.69, 10.68], [0.23, 7.86, 7.98], [9.13, 5.71, 8.07], [6.25, 7.25, 3.07], [7.01, 3.71, 6.04], [9.78, 1.58, 3.91], [4.18, 0.94, 0.33], [2.06, 0.23, 1.36], [1.79, 8.62, 4.31], [10.67, 0.29, 2.15], [9.04, 1.17, 0.63], [5.15, 6.93, 5.16], [4.73, 4.92, 1.48], [3.1, 7.68, 6.04], [5.25, 1.32, 7.31], [9.92, 3.36, 0.3], [9.47, 9.07, 2.14], [7.08, 7.77, 6.23], [1.73, 2.58, 5.39], [3.39, 2.33, 3.79], [1.47, 6.17, 6.92], [6.95, 6.77, 8.38]]}}, "density": {"method": "It's an input.", "g_per_cm3": 2.42}, "pressure": {"method": "The static pressure at that density, in r²SCAN+rVV10 by our DFT code.", "known_error": "It was within 1.5 GPa of VASP's in 19 films. It depends on the quench, and isn't a prediction of a deposited film's stress.", "gpa": -3.5}, "thermal_conductivity": {"method": "Calculated by the harmonic theory of Allen and Feldman, in r²SCAN+rVV10 without spin, by our plane-wave PAW DFT code. That relaxed the cell's atoms again at its volume, to 0.003 eV/Å, and found its force constants by perturbation theory, at 500 eV and the k-point (¼, ¼, ¼). They were interpolated to 4×4×4 wavevectors. The long-ranged forces of the Born charges are left out in this cell, where the filled and empty levels at that k-point, which may be a defect's, lie within 0.5 eV, and the levels there are smeared by 0.05 eV. A mode's diffusivity sums its couplings to the others by the heat flux, and we gave that sum's delta function a Gaussian's standard deviation of 1.4 meV, which is four spacings of the lower half of the modes. The modes have Bose–Einstein statistics, and the structure is frozen at every temperature. Anharmonicity, the long free paths of sound waves, any electrons' heat and a film's interfaces are left out.", "known_error": "It failed its check, and can read far too low. For 17 films of silicon nitride, silicon and carbon at room temperature, it gave a median 0.7 of the measured value, and 0.4 to 1.0 for eight in ten. It told them apart no better than one constant does. Hydrogenated silicon came out at a third of the measured value, and a bulk diamond-like carbon at under a tenth. Three carbon films read 0.8 to 1.5 at room temperature, and 0.4 to 0.9 at 100 K.", "cautions": ["Some of these results are doubtful; see the notes after them."], "at_300_k_w_per_m_k": 0.826, "along_x_y_and_z_at_300_k_w_per_m_k": [0.824, 0.774, 0.882], "by_temperature_w_per_m_k": {"100 K": 0.409, "150 K": 0.592, "200 K": 0.707, "250 K": 0.779, "300 K": 0.826, "400 K": 0.88, "500 K": 0.908, "600 K": 0.925}, "notes_on_the_results": {"cautions": ["In this cell, halving or doubling the Gaussian changes the value at 100 K by 17%."]}}, "run_times": ["r²SCAN+rVV10 relaxation, perturbation theory and Allen–Feldman sums in our DFT code (102 atoms): 412 s on 16 vCPUs (AMD EPYC)."]}